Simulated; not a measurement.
{"formula": "Ba2ZnReO6", "space_group": "Fm-3m", "property": "band gap", "method": {"name": "HSE06, without phonons or spin–orbit coupling", "program": "dft", "known_error": "In our one test on a magnet of a 4d or 5d metal HSE06's gap was about 2 eV wider than the measured one, and in 44 magnetic insulators of 3d metals it missed by 0.7 eV on average."}, "notes": ["The least direct gap is taken within one spin.", "HSE06's band edges were sought on its k-mesh, at points where the ground state's bands lie at or near their edges, and where its own levels pointed to a narrower gap. So a place that symmetry doesn't fix is usually taken from those bands, and is only rough.", "Spin–orbit coupling, which is left out, may change this gap.", "An atomic sphere holds only a third to three quarters of a 4d or 5d ion's spin.", "Coordinates of k are in the reciprocal axes of the conventional cell.", "The remaining notes are on the crystal's structure and ground state.", "The magnetic orders were compared without spin–orbit coupling, which is strong on Re, and can change which is lowest.", "r²SCAN can choose the wrong magnetic order, or give one to a crystal that really has none."], "caution": "Some of these results are doubtful; see the notes after them.", "values": {"band_gap_eV": 1.34, "gap_type": "indirect, but nearly direct", "valence_top_at": "W", "conduction_bottom_at": "near k = (0.58, 0.21, 0.21)", "least_direct_gap_eV": 1.37, "least_direct_gap_at": "near k = (0.61, 0.23, 0.23)", "band_gap_with_spin_orbit_eV": null, "sizes_of_the_largest_moments_within_atomic_spheres_μB": {"Re": 0.45}}, "structure": {"cell": {"a": 8.102}, "sites": [["Ba", "8c", 0.25, 0.25, 0.25], ["Zn", "4a", 0, 0, 0], ["Re", "4b", 0.5, 0.5, 0.5], ["O", "24e", 0.2623, 0, 0]], "relaxed_in": "r²SCAN", "starting_structure": "a calculated one from the Materials Project"}, "ground_state": {"method": "r²SCAN", "program": "dft", "energy_above_hull_meV_per_atom": 3, "band_gap_eV": 0.16, "band_gap_with_spin_orbit_eV": 0.12, "magnetic_order": "ferromagnetic"}, "notes_on_the_results": {"notes": ["Both edges belong to the majority spin.", "HSE06 can hold up moments and open a false gap in a compound of a 4d or 5d metal that is really a metal, as many ruthenates and molybdates are.", "HSE06 with spin–orbit coupling isn't set up here for magnets. The change that the coupling makes in r²SCAN would leave a gap of 1.30 eV, but what it does to this partly filled shell there needn't hold in HSE06.", "The remaining notes are on the crystal's structure and ground state.", "A distortion to a lower symmetry strains the crystal by up to 0.5% and shifts atoms by up to 0.01 Å, which is averaged out in the structure that is given."]}, "run_times": {"this_property": ["HSE06 single point with band energies, 3 runs (10 atoms, 4×4×4 k-mesh, spin-polarised): from 27 s (bands at 2 k-points) to 38 s (bands at 11 k-points) on 16 vCPUs (AMD EPYC), summing to 1.7 min."]}}